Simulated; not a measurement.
{"formula": "YRh2IrC", "space_group": "P4/mmm", "property": "plasma frequency and Fermi velocity", "method": {"name": "r²SCAN", "program": "The DFT code and BoltzTraP2 26.3.1", "known_error": "In our tests on 28 metals, its plasma frequencies missed the measured ones by 13% in the median and were mostly too high, most of all in the magnets Fe and FeSn, at 1.7 and 2.6 times the measured."}, "notes": ["BoltzTraP2 interpolated the bands from 1662 irreducible k-points. The sums over the Fermi surface are at 300 K, without spin–orbit coupling. The plasma frequency is Drude's, unscreened. All electrons are taken to have one mean free path λ, which isn't calculated. Correlations that make electrons heavier are left out."], "values": {"plasma_frequency_eV": 1.83, "rms_fermi_velocity_1e5_m_per_s": 3.58, "resistivity_times_mean_free_path_1e-16_ohm_m2": 68.3, "lowest_plasma_frequency_eV": 1.75, "highest_plasma_frequency_eV": 1.87, "resistivity_times_mean_free_path_along_best_axis_1e-16_ohm_m2": 58.3, "resistivity_times_mean_free_path_along_worst_axis_1e-16_ohm_m2": 74.6}, "structure": {"cell": {"a": 4.219, "c": 4.062}, "sites": [["Y", "1a", 0, 0, 0], ["Rh", "2e", 0, 0.5, 0.5], ["Ir", "1c", 0.5, 0.5, 0], ["C", "1d", 0.5, 0.5, 0.5]], "relaxed_in": "r²SCAN", "starting_structure": "a calculated one from the Alexandria database"}, "ground_state": {"method": "r²SCAN", "program": "dft", "energy_above_hull_meV_per_atom": 68, "magnetic_order": "none"}, "notes_on_the_results": {"notes": ["The plasma frequency is 1.87 eV in the ab plane and 1.75 along c, with a root mean square of 1.83. On their own k-mesh, these sums have 0.15 states per eV and atom at the Fermi level.", "The resistivity times λ is 74.6 × 10⁻¹⁶ Ω m² in the ab plane and 58.3 along c, with a harmonic mean of 68.3.", "The remaining notes are on the crystal's structure and ground state.", "Spin–orbit coupling takes the ground state's density of states at the Fermi level from 0.15 to 0.09 per eV per atom."]}, "run_times": {"this_property": ["r²SCAN single point with band energies, 5 runs (5 atoms, 588 k-points): from 9 s (bands at 105 k-points) to 21 s (bands at 320 k-points) on 4 vCPUs (Intel Xeon), summing to 73 s.", "r²SCAN single point with band energies, 2 runs (5 atoms, 588 k-points): 8 s (bands at 648 k-points) and 12 s (bands at 1,662 k-points) on 16 vCPUs (Intel Xeon).", "BoltzTraP2, band interpolation and Boltzmann transport, 4 runs (5 atoms): from 3 s (5 bands, 105 irreducible k-points) to 18 s (6 bands, 1,662 irreducible k-points) on 4 vCPUs (AMD EPYC), summing to 32 s.", "Together these used 12 vCPU-minutes."]}}